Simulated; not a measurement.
{"formula": "C2H5KN3O3PS2", "space_group": "P-1", "property": "band gap", "method": {"name": "HSE06, without phonons or spin–orbit coupling, but for the values that name the coupling", "program": "dft"}, "notes": ["HSE06's band edges were sought on its k-mesh, at points where the ground state's bands lie at or near their edges, and where its own levels pointed to a narrower gap. So a place that symmetry doesn't fix is usually taken from those bands, and is only rough.", "Coordinates of k are in the reciprocal axes of the conventional cell."], "structure": {"cell": {"a": 6.591, "b": 6.744, "c": 10.273, "alpha": 89.79, "beta": 75.93, "gamma": 81.79}, "sites": [["K", "2i", 0.1599, 0.3774, 0.2155], ["C", "2i", 0.2089, 0.9686, 0.6238], ["C", "2i", 0.3056, 0.2896, 0.53], ["P", "2i", 0.4112, 0.1792, 0.761], ["O", "2i", 0.114, 0.8267, 0.6131], ["O", "2i", 0.2965, 0.4063, 0.4378], ["O", "2i", 0.4178, 0.6853, 0.8929], ["N", "2i", 0.1831, 0.1377, 0.5499], ["N", "2i", 0.3446, 0.9666, 0.7042], ["N", "2i", 0.4332, 0.3008, 0.614], ["H", "2i", 0.078, 0.1402, 0.4902], ["H", "2i", 0.3385, 0.5715, 0.9058], ["H", "2i", 0.3536, 0.8457, 0.7658], ["H", "2i", 0.3883, 0.7512, 0.9817], ["H", "2i", 0.4664, 0.5924, 0.4065], ["S", "2i", 0.1665, 0.3106, 0.9014], ["S", "2i", 0.3103, 0.8688, 0.1988]], "relaxed_in": "r²SCAN+rVV10", "starting_structure": "a calculated one from the Materials Project"}, "values": {"band_gap_eV": 4.7, "gap_type": "indirect", "valence_top_at": "zone-boundary point k = (0, 0, 0.5)", "conduction_bottom_at": "zone-boundary point k = (0.5, 0, 0.5)", "least_direct_gap_eV": 4.79, "least_direct_gap_at": "near k = (0.1, 0, 0.4)", "band_gap_with_spin_orbit_eV": 4.7}, "ground_state": {"method": "r²SCAN+rVV10", "program": "dft", "energy_above_hull_meV_per_atom": 96, "band_gap_eV": 3.86, "magnetic_order": "none"}, "notes_on_the_results": {"notes": ["Spin–orbit coupling doesn't change the gap in r²SCAN on this structure, and so is taken not to change HSE06's."], "on_the_method": {"known_error": "In our tests on crystals other than halides to which it gave 4 to 6 eV, HSE06 missed 14 measured band gaps by 0.4 eV on average, nearly always too narrow, and 28 edges of absorption by as much, either way."}}, "run_times": {"this_property": ["HSE06 single point with band energies (34 atoms, 12 k-points, bands at 7 k-points): 30 s on 16 vCPUs (AMD EPYC).", "r²SCAN single point, 2 runs (34 atoms): 11 s (24 k-points) and 17 s (90 k-points) on 16 vCPUs (AMD EPYC).", "r²SCAN single point with band energies, 2 runs (34 atoms, 24 k-points): 11 s (bands at 44 k-points) and 28 s (bands at 109 k-points) on 16 vCPUs (AMD EPYC).", "r²SCAN+SOC single point with band energies (34 atoms, 24 k-points, with a search for the band edges over many further k-points): 28 s on 16 vCPUs (AMD EPYC).", "Together these used 33 vCPU-minutes.", "Of these, the runs added for a study of the band edges with spin–orbit coupling (methods run: r²SCAN, r²SCAN+SOC) used 25 vCPU-minutes.", "A calculation may also rest on runs that weren't added for it."]}}